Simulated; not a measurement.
{"formula": "Na4ScPa3Se8", "space_group": "R-3m", "property": "orbital make-up of the electronic states", "method": {"name": "r²SCAN+rVV10, with Löwdin's projections of the states", "program": "our DFT code", "known_error": "In our tests on 61 crystals, our DFT code and VASP agreed within 0.05 eV on a centre and 1 point on a share nine times in ten, but another choice of orbitals often changes a share by 10 to 60% of itself, and typically moves a centre by 0.1 eV, or by 0.3 for an early metal's d and 0.7 for a metal's p."}, "notes": ["Our DFT code projects the states on free atoms' orbitals, made orthogonal by Löwdin's method, and our own script averages over energy, so counts and shares are approximate.", "A shell's centre is the mean energy of the middle 80% of its filled states, over all its element's atoms, and its marks are the means around their 10% and 90% points. Its count includes its share of the bonds, so a formally empty shell has one too.", "In reality the 5f states of Pa are much changed by spin–orbit coupling and by correlation, which are left out, so their figures are only a rough guide.", "The shares of the highest filled and the lowest empty state are means over any states that are degenerate with them. Those within 0.3 eV can differ, since a flatter band nearby can outweigh that state.", "The rest of the states lies in shells that aren't named, such as most elements' outer s, or in no orbital, as between the atoms. Most metals' empty p shells aren't projected on, so their neighbours' counts and shares take in part of that weight.", "The d shells of Sc and Pa are wide enough to take in part of the neighbours' states, so their weight in the filled states can be too high.", "These states are calculated without spin–orbit coupling, which would split Se 4p.", "The remaining notes are on the crystal's structure and ground state.", "Few compounds of Pa have been made, so a missing competing phase is likelier than usual.", "A partly filled 5f shell has several states in r²SCAN, and a calculation can end in one that is up to 0.1 eV per atom above the lowest, with another gap and another ranking of the magnetic orders.", "r²SCAN puts the filled 5f levels of protactinium too high and the empty ones too low, so the real gap may be much wider than r²SCAN's.", "r²SCAN+rVV10 can choose the wrong magnetic order, or give one to a crystal that really has none."], "caution": "The crystal's structure or ground state is in some doubt; see the notes after the results.", "values": {"filled_shells": {"Sc 3d": {"electrons_per_atom": 1.6, "centre_eV": null, "lower_mark_eV": null, "upper_mark_eV": -0.3}, "Pa 6d": {"electrons_per_atom": 2.6, "centre_eV": null, "lower_mark_eV": null, "upper_mark_eV": -0.2}, "Pa 5f": {"electrons_per_atom": 1.8, "centre_eV": -0.89, "lower_mark_eV": -3.5, "upper_mark_eV": -0.1}, "Se 4p": {"electrons_per_atom": 4.6, "centre_eV": -3.73, "lower_mark_eV": -5.0, "upper_mark_eV": -2.7}}, "shares_within_0.3_eV_of_the_valence_band_top_percent": {"Pa 5f": 65, "Pa 6d": 23, "Se 4p": 5, "Sc 3d": 4, "the rest": 3}, "shares_within_0.3_eV_of_the_conduction_band_bottom_percent": {"Pa 5f": 42, "Sc 3d": 29, "Pa 6d": 20, "Se 4p": 5, "the rest": 4}, "shares_of_the_highest_filled_state_percent": {"Pa 6d": 58, "Pa 5f": 22, "Se 4p": 12, "Sc 3d": 1, "the rest": 6}, "shares_of_the_lowest_empty_state_percent": {"Pa 5f": 41, "Sc 3d": 31, "Pa 6d": 19, "Se 4p": 5, "the rest": 5}}, "structure": {"cell": {"a": 8.069, "c": 21.166}, "sites": [["Na", "3a", 0, 0, 0], ["Na", "9e", 0.5, 0, 0], ["Sc", "3b", 0, 0, 0.5], ["Pa", "9d", 0.5, 0, 0.5], ["Se", "6c", 0, 0, 0.2495], ["Se", "18h", 0.1592, 0.8408, 0.5781]], "relaxed_in": "r²SCAN+rVV10", "starting_structure": "a calculated one from the Alexandria database"}, "ground_state": {"method": "r²SCAN+rVV10", "program": "our DFT code", "energy_above_hull_meV_per_atom": 28, "magnetic_order": "antiferromagnetic"}, "notes_on_the_results": {"notes": ["Part of Sc 3d lies far down, among the s bands, which pull its lower mark down to −8.2 eV, and can pull its centre too, which comes out at −3.42 eV, so neither is given as a value.", "Part of Pa 6d lies far down, among the s bands, which pull its lower mark down to −12.6 eV, and can pull its centre too, which comes out at −4.37 eV, so neither is given as a value.", "Energies are from the valence-band top, and states are counted down to −12 eV, or −17 for Sc 3d, Pa 6d and Se 4p. A shell may have gaps between its marks, so its centre is a mean and needn't be a level. Weight in a distant band can pull a mark far out, and the centre too.", "The remaining notes are on the crystal's structure and ground state.", "The ground state's moments on protactinium are the spins alone, without the orbital moments that spin–orbit coupling brings. The real moments on protactinium, and their order, may be quite different, or they may vanish.", "The ground state's band edges weren't searched for again with spin–orbit coupling, so its gap with that may be too wide."]}, "run_times": {"this_property": ["Our DFT code, r²SCAN+rVV10 single point with density of states (32 atoms, 5×5×5 k-mesh, 8×8×8 k-mesh for the density of states, spin-polarised): 13 min on 16 vCPUs (Intel Xeon)."]}}